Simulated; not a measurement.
{"formula": "C10H13NO3", "space_group": "P-1", "property": "orbital make-up of the electronic states", "method": {"name": "r²SCAN+rVV10, with Löwdin's projections of the states", "program": "our DFT code", "known_error": "In our tests on 61 crystals, our DFT code and VASP agreed within 0.05 eV on a centre and 1 point on a share nine times in ten, but another choice of orbitals often changes a share by 10 to 60% of itself, and typically moves a centre by 0.1 eV, or by 0.3 for an early metal's d and 0.7 for a metal's p."}, "notes": ["Our DFT code projects the states on free atoms' orbitals, made orthogonal by Löwdin's method, and our own script averages over energy, so counts and shares are approximate.", "A shell's centre is the mean energy of the middle 80% of its filled states, over all its element's atoms, and its marks are the means around their 10% and 90% points. Its count includes its share of the bonds, so a formally empty shell has one too.", "What a shell has below the lowest energy that is counted, as in the 2s bands of N, O and F, is left out, so its count can be short.", "Energies are from the valence-band top, and states are counted down to −12 eV. A shell may have gaps between its marks, so its centre is a mean and needn't be a level. Weight in a distant band can pull a mark far out, and the centre too.", "The shares of the highest filled and the lowest empty state are means over any states that are degenerate with them. Those within 0.3 eV can differ, since a flatter band nearby can outweigh that state.", "The rest of the states lies in shells that aren't named, such as most elements' outer s, or in no orbital, as between the atoms.", "The remaining notes are on the crystal's structure and ground state.", "In a crystal of molecules, the gap in r²SCAN+rVV10 was typically 35 to 45% narrower than by G₀W₀ in our tests."], "structure": {"cell": {"a": 7.079, "b": 7.04, "c": 9.44, "alpha": 85.18, "beta": 88.06, "gamma": 80.2}, "sites": [["C", "2i", 0.0456, 0.1332, 0.1925], ["C", "2i", 0.0644, 0.0477, 0.3355], ["C", "2i", 0.0588, 0.719, 0.0195], ["C", "2i", 0.1174, 0.767, 0.8791], ["C", "2i", 0.1381, 0.2083, 0.9714], ["C", "2i", 0.1829, 0.6111, 0.1338], ["C", "2i", 0.2604, 0.4069, 0.4916], ["C", "2i", 0.2798, 0.2075, 0.8561], ["C", "2i", 0.3163, 0.7218, 0.8196], ["C", "2i", 0.3461, 0.2687, 0.6116], ["H", "2i", 0.0689, 0.9364, 0.5993], ["H", "2i", 0.1114, 0.5035, 0.1936], ["H", "2i", 0.1239, 0.3732, 0.46], ["H", "2i", 0.2198, 0.7075, 0.2096], ["H", "2i", 0.238, 0.5568, 0.5192], ["H", "2i", 0.3167, 0.5381, 0.0884], ["H", "2i", 0.3302, 0.0421, 0.1192], ["H", "2i", 0.3602, 0.5664, 0.8112], ["H", "2i", 0.3582, 0.3942, 0.3996], ["H", "2i", 0.3305, 0.7942, 0.7139], ["H", "2i", 0.3765, 0.1199, 0.5816], ["H", "2i", 0.418, 0.7669, 0.889], ["H", "2i", 0.4788, 0.304, 0.649], ["O", "2i", 0.2168, 0.9619, 0.3854], ["O", "2i", 0.2068, 0.275, 0.7295], ["O", "2i", 0.4506, 0.1499, 0.8752], ["N", "2i", 0.1981, 0.1222, 0.1]], "relaxed_in": "r²SCAN+rVV10", "starting_structure": "a measured one from the Crystallography Open Database"}, "values": {"filled_shells": {"C 2p": {"electrons_per_atom": 2.6, "centre_eV": -4.93, "lower_mark_eV": -8.4, "upper_mark_eV": -1.5}, "H 1s": {"electrons_per_atom": 0.6, "centre_eV": -5.07, "lower_mark_eV": -9.3, "upper_mark_eV": -2.4}, "O 2p": {"electrons_per_atom": 4.5, "centre_eV": -3.91, "lower_mark_eV": -7.8, "upper_mark_eV": -0.8}, "N 2p": {"electrons_per_atom": 3.4, "centre_eV": -5.8, "lower_mark_eV": -9.2, "upper_mark_eV": -0.8}}, "shares_within_0.3_eV_of_the_valence_band_top_percent": {"O 2p": 48, "C 2p": 43, "H 1s": 5, "N 2p": 2, "the rest": 3}, "shares_within_0.3_eV_of_the_conduction_band_bottom_percent": {"C 2p": 56, "O 2p": 28, "N 2p": 11, "H 1s": 2, "the rest": 4}, "shares_of_the_highest_filled_state_percent": {"C 2p": 66, "O 2p": 27, "N 2p": 3, "H 1s": 3, "the rest": 1}, "shares_of_the_lowest_empty_state_percent": {"C 2p": 58, "O 2p": 26, "N 2p": 11, "H 1s": 2, "the rest": 4}}, "ground_state": {"method": "r²SCAN+rVV10", "program": "our DFT code", "energy_above_hull_meV_per_atom": 163, "magnetic_order": "none"}, "notes_on_the_results": {"notes": ["The remaining notes are on the crystal's structure and ground state.", "Its volume ends 11% smaller and its cell's c ends 6% shorter than in the measured structure from which it began. The calculation leaves out thermal and zero-point expansion."]}, "run_times": {"this_property": ["Our DFT code, r²SCAN+rVV10 single point with density of states (54 atoms, 48 k-points, 384-point k-mesh for the density of states): 76 s on 16 vCPUs (AMD EPYC)."]}}